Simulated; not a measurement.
{"formula": "SrCo5P3", "space_group": "Cmcm", "property": "relaxed structure and formation energy", "method": {"name": "r²SCAN", "program": "dft", "known_error": "On magnetic metals in our tests, it missed measured formation enthalpies by 0.08 eV per atom and volumes by 2% on average. Its competing phases and elements may have used any of our builds. Put on one zero, their energies agreed within 0.13 meV per atom in nine of ten, but about one magnetic run in fifty ended in another state."}, "notes": ["A learned potential took the relaxation's first steps, and DFT finished it. No distortion of lower symmetry was looked for, except any that an order of spins or orbitals brings, so the crystal may be unstable against one.", "The hull is built from a list of measured and predicted phases of these elements, in the same method. Most of those were relaxed by a learned potential and then loosely by DFT, which in a few left the potential's cell as it was.", "In our tests the cohesive energies of 22 transition metals missed by 0.4 eV per atom on average, and a compound carries its elements' errors in proportion.", "The states at the Fermi level are averaged over about 0.1 eV.", "A label such as Co1 counts that element's sites, in the structure's order.", "Our list of phases has no other structure of this formula, so none was compared.", "r²SCAN puts the magnetic metals Cr, Fe and Co too low in energy beside many of their compounds, so one that has been made can seem unstable, most of all where that element is among its competing phases. In our tests, the formation energies of CoSb, Co₂P, Zr₂Co, HfCo₂, FeGe, FeSi and Cr₃Si lay about 0.1 to 0.2 eV per atom above measured ones, but those of Pt's alloys with Cr or Fe (CrPt₃, FePt, FePt₃ and Fe₃Pt) lay about as far below.", "r²SCAN can give a metal moments that are too large, or that the real one lacks, and can choose the wrong order."], "caution": "Some of these results are doubtful; see the notes after them.", "structure": {"cell": {"a": 3.582, "b": 11.571, "c": 11.361}, "sites": [["Sr", "4c", 0, 0.1616, 0.25], ["Co", "4a", 0, 0, 0], ["Co", "8f", 0, 0.1967, 0.5654], ["Co", "8f", 0, 0.4471, 0.1472], ["P", "4c", 0, 0.8807, 0.25], ["P", "8f", 0, 0.3806, 0.5357]], "relaxed_in": "r²SCAN", "before_relaxation": {"source": "a calculated one from the Alexandria database", "space_group": "Cmcm", "cell": {"a": 3.614, "b": 11.56, "c": 11.473}, "sites": [["Sr", "4c", 0, 0.1638, 0.25], ["Co", "4a", 0, 0, 0], ["Co", "8f", 0, 0.1968, 0.5654], ["Co", "8f", 0, 0.4455, 0.1425], ["P", "4c", 0, 0.8938, 0.25], ["P", "8f", 0, 0.382, 0.5368]]}}, "values": {"formation_energy_eV_per_atom": -0.596, "energy_above_hull_meV_per_atom": 25, "cohesive_energy_eV_per_atom": 4.55, "band_gap_eV": 0.0, "states_at_fermi_level_per_eV_per_atom": 0.35, "unenhanced_sommerfeld_coefficient_mJ_per_K2_per_mol_of_atoms": 0.83, "density_g_per_cm3": 6.7, "volume_Å3_per_atom": 13.08, "magnetic_order": "antiferromagnetic", "kind_of_order_is_decided_in_this_method": false, "net_moment_μB_per_formula_unit": 0.0, "dimensions_of_bonding": 3, "is_polar": false, "nearest_neighbours_Å": {"Co–P": 2.15, "Sr–P": 3.06}, "neighbours": {"Sr": "7 P (4 at 3.06, 2 at 3.10 and 1 at 3.25 Å) and 8 Co (4 at 3.21 and 4 at 3.28 Å)", "Co1": "4 P at 2.30 Å and 6 Co (2 at 2.39 and 4 at 2.53 Å)", "Co2": "4 P (1 at 2.15, 1 at 2.28 and 2 at 2.31 Å) and 5 Co (1 at 2.39, 2 at 2.62 and 2 at 2.63 Å) [CoP₄ tetrahedron, angles 102 to 122°]", "Co3": "4 P (1 at 2.22, 2 at 2.27 and 1 at 2.36 Å) and 5 Co (1 at 2.34, 2 at 2.53 and 2 at 2.62 Å)", "P1": "6 Co (4 at 2.27 and 2 at 2.28 Å) and 3 Sr (2 at 3.10 and 1 at 3.25 Å)", "P2": "7 Co at 2.15 to 2.36 Å and 2 Sr at 3.06 Å"}, "shortest_distances_of_other_pairs_Å": {"Sr–Sr": 3.58}, "lowest_mixture_of_other_formulas": [{"formula": "SrCo2P2", "space_group": "I4/mmm", "share_of_atoms": 0.556, "formation_energy_eV_per_atom": -0.845, "structure_is_from": "the Materials Project"}, {"formula": "Co2P", "space_group": "Fm-3m", "share_of_atoms": 0.333, "formation_energy_eV_per_atom": -0.455, "structure_is_by_analogy": true}, {"formula": "Co", "share_of_atoms": 0.111}], "energy_above_that_mixture_meV_per_atom": 25}, "notes_on_the_results": {"notes": ["Through its 7 P, Sr shares faces with 2 Sr, edges with 14 Co, and corners with 4 Sr and 18 Co. Through its 4 P, Co1 shares edges with 2 Sr and 8 Co, and corners with 4 Sr and 8 Co (Co–P–Co 128 to 139°). Through its 4 P, Co2 shares edges with 3 Sr and 5 Co, and corners with 3 Sr and 13 Co (Co–P–Co 102 to 139°). Through its 4 P, Co3 shares edges with 3 Sr and 6 Co, and corners with 4 Sr and 10 Co (Co–P–Co 104 to 140°).", "The formation energy is relative to fcc Sr (ferromagnetic in r²SCAN, unlike the real metal; the moments lower that metal by about 8 meV per Sr atom), ferromagnetic fcc Co (lower in r²SCAN than its usual form) and black P (measured enthalpies usually start from red P or else from white P, which lies higher).", "The Co₂P in the mixture lies 50 meV per atom below a measured form, which is in space group Pnma (COD 9009202).", "The relaxed crystal is itself among the listed phases, one built by analogy with a form of SrNi₅P₃.", "The magnetic order is undecided, since the lowest states are too close to rank with confidence."]}, "run_times": {"relaxation_and_ground_state": ["The learned potential PET-OMat, first guess at the structure, which DFT may not use (18 atoms): 8 s on 4 vCPUs (AMD EPYC).", "r²SCAN single point, 2 runs (18 atoms): 28 s (48 k-points, spin-polarised) and 29 s (192 k-points, light settings) on 4 vCPUs (AMD EPYC).", "r²SCAN single point, 27 runs (spin-polarised): from 16 s (18 atoms, 192 k-points, light settings) to 2.4 min (36 atoms, 224 k-points) on 16 vCPUs, summing to 17 min.", "r²SCAN relaxation, 7 runs: from 22 s (18 atoms, 192 k-points, 6 steps) to 1.8 min (36 atoms, 90 k-points, spin-polarised, 5 steps) on 16 vCPUs, summing to 8.3 min.", "r²SCAN single point, 4 runs (18 atoms, 192 k-points, spin-polarised, light settings): 88 s to 7.5 min each on 16 vCPUs (AMD EPYC), summing to 16 min.", "r²SCAN relaxation (18 atoms, 192 k-points, spin-polarised, 7 steps): 11 min on 16 vCPUs (AMD EPYC).", "r²SCAN single point with band energies (36 atoms, 224 k-points, bands at 160 k-points, spin-polarised): 2.6 min on 16 vCPUs (AMD EPYC).", "Together these used 15 vCPU-hours."]}}